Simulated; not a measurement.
{"formula": "MgSiP2", "space_group": "I-42d", "property": "Pockels effect", "method": {"name": "r²SCAN perturbation theory for χ⁽²⁾, the Raman tensors, the Born charges and the vibrations at Γ, in a clamped cell at 0 K and at low optical frequency", "program": "The DFT code, with our own scripts for combining those by Veithen, Gonze and Ghosez's formula", "known_error": "In our tests on ten bulk crystals with gaps over 1.5 eV in r²SCAN, a main entry was typically 16% from the measured one and 0.6 to 1.3 times it, but three or four times off against films of AlN and GaN, and other entries were rougher."}, "notes": ["r is in Voigt's notation, with x, y and z along a, b and c. Symmetry gives the entries that aren't listed, and all change sign in the inverted crystal.", "Each largest value is over all polarisations of the light and directions of the field. The field's sense, which isn't given, is the one that makes r positive, and its parts' signs follow that.", "A field E changes the refractive index n by −n³rE/2.", "The remaining notes are on the crystal's structure and ground state.", "The gap in r²SCAN is typically 20 to 30% too narrow, by our tests."], "caution": "Some of these results are doubtful; see the notes after them.", "structure": {"cell": {"a": 5.721, "c": 10.195}, "sites": [["Mg", "4a", 0, 0, 0], ["Si", "4b", 0, 0, 0.5], ["P", "8d", 0.2927, 0.25, 0.125]], "relaxed_in": "r²SCAN", "starting_structure": "a calculated one from the Open Quantum Materials Database"}, "values": {"largest_r_pm_per_V": 2.73, "largest_n3r_pm_per_V": 58.6, "largest_n3r_over_the_permittivity_along_the_field_pm_per_V": 5.81, "of_the_largest_r": {"light_polarised": "at θ = 55° from z and φ = 45° from x", "field": "at θ = 54° from z and φ = 45° from x", "electrons_part_pm_per_V": 3.05, "ions_part_pm_per_V": -0.32, "clamped_permittivity_along_the_field": 10.1, "vibrations_that_give_most": [{"frequency_cm-1": 208, "part_pm_per_V": -0.08, "kinetic_energy": "46% on P, 36% on Si and 18% on Mg"}, {"frequency_cm-1": 319, "part_pm_per_V": -0.06, "kinetic_energy": "62% on Mg, 21% on Si and 17% on P"}, {"frequency_cm-1": 334, "part_pm_per_V": -0.06, "kinetic_energy": "62% on P and 33% on Mg"}]}, "r_pm_per_V": {"r63": -2.39, "r41": -2.35}, "electrons_parts_pm_per_V": {"r63": -2.71, "r41": -2.61}, "ions_parts_pm_per_V": {"r63": 0.33, "r41": 0.26}, "refractive_indices_for_light_polarised": {"across c": 2.76, "along c": 2.815}}, "ground_state": {"method": "r²SCAN", "program": "dft", "energy_above_hull_meV_per_atom": 0, "magnetic_order": "none"}, "notes_on_the_results": {"notes": ["The electrons' response keeps r²SCAN's own gap, which is about 1.6 eV on its k-mesh, though a mesh can miss the band edges. The cell is clamped, as above its acoustic resonances, so the part that a piezoelectric strain adds is left out.", "The product n³r is largest for about the same light and field as r.", "The ratio of n³r to the clamped permittivity along the field is largest for about the same light and field as r.", "The k-points, the basis and the real-space grids leave an error of up to about 12% of the largest entry of χ⁽²⁾ or of the Raman tensors. That is the program's own bound, whose part from the k-points was 2 to 25 times the true error in our tests."]}, "run_times": {"this_property": ["r²SCAN DFPT Raman tensors and χ⁽²⁾ with their ground state (8 atoms, 4×4×4 k-mesh, 6×6×6 k-mesh for the field's response in a reduced basis): 3.0 min on 16 vCPUs (AMD EPYC).", "r²SCAN DFPT Γ-point phonons, permittivity and Born charges with their ground state (8 atoms, 5×5×5 k-mesh, 6×6×6 k-mesh for the field's response in a reduced basis): 1.7 min on 16 vCPUs (AMD EPYC).", "Together these used 75 vCPU-minutes."]}}